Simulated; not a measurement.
{"material": "amorphous Be₀.₉Ta₀.₁O₁.₁₅ on 4H-SiC", "family": "amorphous insulators on GaN and silicon carbide", "design": {"channel": "4H-SiC", "host": "Be", "guest": "Ta", "share": 0.1, "nitrogen": 0}, "what": "one periodic stack of amorphous Be₀.₉Ta₀.₁O₁.₁₅ and 4H-SiC(0001), with two interfaces", "formula": "Be54Ta6C120H24O81Si120", "method": "Quenched from the melt with the learned potential PET-MAD, and partly relaxed in r²SCAN with the channel's inner planes held. The barriers use this stack's line-up, HSE06 edges for the channel, and dielectric-dependent PBE0 edges for the vibrating glass. The channel is two mirrored halves, whose backs are capped with hydrogen and face each other across a gap.", "check_against_measurements": {"summary": "Barriers for holes were compared with 18 photoemission values from three groups, mostly of simple oxides on GaN. A change of insulator within one group's values was 0.63 eV off, against 1.03 eV for predicting no change, but among the metal oxides alone it was hardly better than predicting no change. Barriers for electrons failed the same check (1.6 eV off, no better than no change), and oxynitrides, the interface's own dipole and the other properties are unchecked.", "properties": {"barrier for holes": {"bar": "missed, with an error in a change of 0.63 eV, where 0.5 was allowed and predicting no change gives 1.03", "least_change_taken_as_resolved": "0.65 eV"}}, "failed": {"barrier for electrons": "an error in a change of 1.63 eV, against a bar of 0.50 and 1.60 for predicting no change"}}, "known_limit": "Against 12 measured cases on GaN and SiC, ten of this method's conduction edges were within about 0.8 eV, as often high as low. MgO's was about 3 eV too low, and that of an oxide of Al and Ti 1.5 eV too high. So a change in the barrier for electrons between insulators was no better than predicting none.", "caveats": ["By our own rule, a cell is partly crystallised if its cations' strongest Bragg peak is over half a perfect crystal's. Glassy ones have 0.15 to 0.4 of it, and some lie between.", "The hybrid's gaps of these glasses can miss those of real films by about 2 eV either way. Silica's is 9.9 eV against a measured 8.9 (Afanas'ev and Stesmans, 2000), and MgO's barriers on GaN are 2.3 eV for holes and 0.1 for electrons, against a measured 1.2 and 2.8 (Supardan and colleagues, 2019)."], "quench_ps": 14.4, "partly_crystallised": false, "strongest_bragg_peak_of_the_cations": 0.197, "barriers_ev": {"electrons": 2.171, "holes": 2.275}, "r2scan_gap_at_one_k_point_ev": 2.628, "largest_force_left_ev_angstrom": 0.067, "structure_from_learned_potential": {"lattice_angstrom": [[9.228, 5.328, 0.0], [-9.228, 5.328, 0.0], [0.0, 0.0, 43.565]], "sites_fractional": [["Si", 0.0005, 0.5018, 0.627], ["Si", 0.1639, 0.8333, 0.6288], ["Si", 0.9991, 0.0068, 0.6299], ["Si", 0.1669, 0.3355, 0.63], ["Si", 0.3345, 0.6709, 0.6298], ["Si", 0.3297, 0.1659, 0.6273], ["Si", 0.5016, 0.5002, 0.6286], ["Si", 0.6688, 0.8355, 0.6295], ["Si", 0.5, 0.008, 0.6285], ["Si", 0.6688, 0.335, 0.6286], ["Si", 0.8336, 0.6651, 0.629], ["Si", 0.829, 0.1654, 0.6282], ["C", 0.1674, 0.6694, 0.6141], ["C", 0.3301, 0.9989, 0.6143], ["C", 0.1657, 0.1693, 0.6142], ["C", 0.3342, 0.5021, 0.6157], ["C", 0.5022, 0.8386, 0.6158], ["C", 0.4998, 0.3326, 0.6146], ["C", 0.6674, 0.6677, 0.615], ["C", 0.8331, 0.0013, 0.6141], ["C", 0.6669, 0.1699, 0.6134], ["C", 0.833, 0.5008, 0.6136], ["C", 0.9981, 0.8364, 0.6158], ["C", 0.9995, 0.3332, 0.6153], ["Si", 0.1671, 0.6675, 0.5711], ["Si", 0.3325, 0.9993, 0.571], ["Si", 0.1661, 0.1671, 0.5711], ["Si", 0.3333, 0.5001, 0.5717], ["Si", 0.5006, 0.8345, 0.5718], ["Si", 0.5, 0.3332, 0.5711], ["Si", 0.6669, 0.667, 0.5714], ["Si", 0.8333, 0.0, 0.5711], ["Si", 0.6668, 0.1672, 0.5707], ["Si", 0.833, 0.5, 0.5708], ["Si", 0.9994, 0.834, 0.5717], ["Si", 1.0, 0.333, 0.5714], ["C", 0.1667, 0.5, 0.5569], ["C", 0.3333, 0.8333, 0.5569], ["C", 0.1667, 1.0, 0.5569], ["C", 0.3333, 0.3333, 0.5569], ["C", 0.5, 0.6667, 0.5569], ["C", 0.5, 0.1667, 0.5569], ["C", 0.6667, 0.5, 0.5569], ["C", 0.8333, 0.8333, 0.5569], ["C", 0.6667, 1.0, 0.5569], ["C", 0.8333, 0.3333, 0.5569], ["C", 0.0, 0.6667, 0.5569], ["C", 0.0, 0.1667, 0.5569], ["Si", 0.1667, 0.5, 0.5135], ["Si", 0.3333, 0.8333, 0.5135], ["Si", 0.1667, 1.0, 0.5135], ["Si", 0.3333, 0.3333, 0.5135], ["Si", 0.5, 0.6667, 0.5135], ["Si", 0.5, 0.1667, 0.5135], ["Si", 0.6667, 0.5, 0.5135], ["Si", 0.8333, 0.8333, 0.5135], ["Si", 0.6667, 1.0, 0.5135], ["Si", 0.8333, 0.3333, 0.5135], ["Si", 0.0, 0.6667, 0.5135], ["Si", 0.0, 0.1667, 0.5135], ["C", 0.1667, 0.6667, 0.499], ["C", 0.3333, 0.0, 0.499], ["C", 0.1667, 0.1667, 0.499], ["C", 0.3333, 0.5, 0.499], ["C", 0.5, 0.8333, 0.499], ["C", 0.5, 0.3333, 0.499], ["C", 0.6667, 0.6667, 0.499], ["C", 0.8333, 0.0, 0.499], ["C", 0.6667, 0.1667, 0.499], ["C", 0.8333, 0.5, 0.499], ["C", 0.0, 0.8333, 0.499], ["C", 0.0, 0.3333, 0.499], ["Si", 0.1667, 0.6667, 0.4556], ["Si", 0.3333, 0.0, 0.4556], ["Si", 0.1667, 0.1667, 0.4556], ["Si", 0.3333, 0.5, 0.4556], ["Si", 0.5, 0.8333, 0.4556], ["Si", 0.5, 0.3333, 0.4556], ["Si", 0.6667, 0.6667, 0.4556], ["Si", 0.8333, 0.0, 0.4556], ["Si", 0.6667, 0.1667, 0.4556], ["Si", 0.8333, 0.5, 0.4556], ["Si", 0.0, 0.8333, 0.4556], ["Si", 0.0, 0.3333, 0.4556], ["C", 1.0, 0.5, 0.4413], ["C", 0.1667, 0.8333, 0.4413], ["C", 0.0, 0.0, 0.4413], ["C", 0.1667, 0.3333, 0.4413], ["C", 0.3333, 0.6667, 0.4413], ["C", 0.3333, 0.1667, 0.4413], ["C", 0.5, 0.5, 0.4413], ["C", 0.6667, 0.8333, 0.4413], ["C", 0.5, 1.0, 0.4413], ["C", 0.6667, 0.3333, 0.4413], ["C", 0.8333, 0.6667, 0.4413], ["C", 0.8333, 0.1667, 0.4413], ["Si", 1.0, 0.5, 0.3979], ["Si", 0.1667, 0.8333, 0.3979], ["Si", 0.0, 0.0, 0.3979], ["Si", 0.1667, 0.3333, 0.3979], ["Si", 0.3333, 0.6667, 0.3979], ["Si", 0.3333, 0.1667, 0.3979], ["Si", 0.5, 0.5, 0.3979], ["Si", 0.6667, 0.8333, 0.3979], ["Si", 0.5, 1.0, 0.3979], ["Si", 0.6667, 0.3333, 0.3979], ["Si", 0.8333, 0.6667, 0.3979], ["Si", 0.8333, 0.1667, 0.3979], ["C", 0.1667, 0.6667, 0.3834], ["C", 0.3333, 0.0, 0.3834], ["C", 0.1667, 0.1667, 0.3834], ["C", 0.3333, 0.5, 0.3834], ["C", 0.5, 0.8333, 0.3834], ["C", 0.5, 0.3333, 0.3834], ["C", 0.6667, 0.6667, 0.3834], ["C", 0.8333, 0.0, 0.3834], ["C", 0.6667, 0.1667, 0.3834], ["C", 0.8333, 0.5, 0.3834], ["C", 0.0, 0.8333, 0.3834], ["C", 0.0, 0.3333, 0.3834], ["H", 0.1667, 0.6667, 0.3588], ["H", 0.3333, 0.0, 0.3588], ["H", 0.1667, 0.1667, 0.3588], ["H", 0.3333, 0.5, 0.3588], ["H", 0.5, 0.8333, 0.3588], ["H", 0.5, 0.3333, 0.3588], ["H", 0.6667, 0.6667, 0.3588], ["H", 0.8333, 0.0, 0.3588], ["H", 0.6667, 0.1667, 0.3588], ["H", 0.8333, 0.5, 0.3588], ["H", 0.0, 0.8333, 0.3588], ["H", 0.0, 0.3333, 0.3588], ["Si", 0.9953, 0.4957, 0.0018], ["Si", 0.1635, 0.8326, 0.9984], ["Si", 0.999, 0.0038, 0.0009], ["Si", 0.1604, 0.3339, 0.0003], ["Si", 0.3366, 0.6753, 0.0001], ["Si", 0.3353, 0.1756, 0.9987], ["Si", 0.4963, 0.5049, 0.0001], ["Si", 0.668, 0.8363, 0.0007], ["Si", 0.5089, 0.0055, 0.9969], ["Si", 0.6683, 0.3486, 0.9989], ["Si", 0.8367, 0.6758, 0.9995], ["Si", 0.8345, 0.1679, 0.0008], ["C", 0.1658, 0.6676, 0.0136], ["C", 0.3358, 0.0029, 0.0108], ["C", 0.1666, 0.17, 0.0141], ["C", 0.3293, 0.5031, 0.0139], ["C", 0.5031, 0.8393, 0.0146], ["C", 0.4995, 0.3396, 0.0144], ["C", 0.6665, 0.6685, 0.0142], ["C", 0.8318, 0.0009, 0.0156], ["C", 0.6684, 0.175, 0.0125], ["C", 0.8359, 0.5087, 0.0148], ["C", 0.0025, 0.8388, 0.0147], ["C", 0.9977, 0.3324, 0.0164], ["Si", 0.1667, 0.667, 0.0575], ["Si", 0.334, 0.0005, 0.0563], ["Si", 0.1667, 0.1672, 0.0576], ["Si", 0.3324, 0.5004, 0.0576], ["Si", 0.5008, 0.8349, 0.0578], ["Si", 0.5, 0.3345, 0.0576], ["Si", 0.6668, 0.6667, 0.0577], ["Si", 0.8327, 0.9998, 0.0583], ["Si", 0.6666, 0.168, 0.0569], ["Si", 0.8336, 0.5017, 0.0579], ["Si", 0.0006, 0.8341, 0.0578], ["Si", 0.9996, 0.3328, 0.0587], ["C", 0.1667, 0.5, 0.0721], ["C", 0.3333, 0.8333, 0.0721], ["C", 0.1667, 1.0, 0.0721], ["C", 0.3333, 0.3333, 0.0721], ["C", 0.5, 0.6667, 0.0721], ["C", 0.5, 0.1667, 0.0721], ["C", 0.6667, 0.5, 0.0721], ["C", 0.8333, 0.8333, 0.0721], ["C", 0.6667, 1.0, 0.0721], ["C", 0.8333, 0.3333, 0.0721], ["C", 0.0, 0.6667, 0.0721], ["C", 0.0, 0.1667, 0.0721], ["Si", 0.1667, 0.5, 0.1156], ["Si", 0.3333, 0.8333, 0.1156], ["Si", 0.1667, 1.0, 0.1156], ["Si", 0.3333, 0.3333, 0.1156], ["Si", 0.5, 0.6667, 0.1156], ["Si", 0.5, 0.1667, 0.1156], ["Si", 0.6667, 0.5, 0.1156], ["Si", 0.8333, 0.8333, 0.1156], ["Si", 0.6667, 1.0, 0.1156], ["Si", 0.8333, 0.3333, 0.1156], ["Si", 0.0, 0.6667, 0.1156], ["Si", 0.0, 0.1667, 0.1156], ["C", 0.1667, 0.6667, 0.1301], ["C", 0.3333, 0.0, 0.1301], ["C", 0.1667, 0.1667, 0.1301], ["C", 0.3333, 0.5, 0.1301], ["C", 0.5, 0.8333, 0.1301], ["C", 0.5, 0.3333, 0.1301], ["C", 0.6667, 0.6667, 0.1301], ["C", 0.8333, 0.0, 0.1301], ["C", 0.6667, 0.1667, 0.1301], ["C", 0.8333, 0.5, 0.1301], ["C", 0.0, 0.8333, 0.1301], ["C", 0.0, 0.3333, 0.1301], ["Si", 0.1667, 0.6667, 0.1734], ["Si", 0.3333, 0.0, 0.1734], ["Si", 0.1667, 0.1667, 0.1734], ["Si", 0.3333, 0.5, 0.1734], ["Si", 0.5, 0.8333, 0.1734], ["Si", 0.5, 0.3333, 0.1734], ["Si", 0.6667, 0.6667, 0.1734], ["Si", 0.8333, 0.0, 0.1734], ["Si", 0.6667, 0.1667, 0.1734], ["Si", 0.8333, 0.5, 0.1734], ["Si", 0.0, 0.8333, 0.1734], ["Si", 0.0, 0.3333, 0.1734], ["C", 1.0, 0.5, 0.1877], ["C", 0.1667, 0.8333, 0.1877], ["C", 0.0, 0.0, 0.1877], ["C", 0.1667, 0.3333, 0.1877], ["C", 0.3333, 0.6667, 0.1877], ["C", 0.3333, 0.1667, 0.1877], ["C", 0.5, 0.5, 0.1877], ["C", 0.6667, 0.8333, 0.1877], ["C", 0.5, 1.0, 0.1877], ["C", 0.6667, 0.3333, 0.1877], ["C", 0.8333, 0.6667, 0.1877], ["C", 0.8333, 0.1667, 0.1877], ["Si", 1.0, 0.5, 0.2312], ["Si", 0.1667, 0.8333, 0.2312], ["Si", 0.0, 0.0, 0.2312], ["Si", 0.1667, 0.3333, 0.2312], ["Si", 0.3333, 0.6667, 0.2312], ["Si", 0.3333, 0.1667, 0.2312], ["Si", 0.5, 0.5, 0.2312], ["Si", 0.6667, 0.8333, 0.2312], ["Si", 0.5, 1.0, 0.2312], ["Si", 0.6667, 0.3333, 0.2312], ["Si", 0.8333, 0.6667, 0.2312], ["Si", 0.8333, 0.1667, 0.2312], ["C", 0.1667, 0.6667, 0.2457], ["C", 0.3333, 0.0, 0.2457], ["C", 0.1667, 0.1667, 0.2457], ["C", 0.3333, 0.5, 0.2457], ["C", 0.5, 0.8333, 0.2457], ["C", 0.5, 0.3333, 0.2457], ["C", 0.6667, 0.6667, 0.2457], ["C", 0.8333, 0.0, 0.2457], ["C", 0.6667, 0.1667, 0.2457], ["C", 0.8333, 0.5, 0.2457], ["C", 0.0, 0.8333, 0.2457], ["C", 0.0, 0.3333, 0.2457], ["H", 0.1667, 0.6667, 0.2702], ["H", 0.3333, 0.0, 0.2702], ["H", 0.1667, 0.1667, 0.2702], ["H", 0.3333, 0.5, 0.2702], ["H", 0.5, 0.8333, 0.2702], ["H", 0.5, 0.3333, 0.2702], ["H", 0.6667, 0.6667, 0.2702], ["H", 0.8333, 0.0, 0.2702], ["H", 0.6667, 0.1667, 0.2702], ["H", 0.8333, 0.5, 0.2702], ["H", 0.0, 0.8333, 0.2702], ["H", 0.0, 0.3333, 0.2702], ["O", 0.9139, 0.5639, 0.9209], ["Be", 0.7678, 0.0792, 0.7858], ["Ta", 0.4501, 0.4824, 0.7861], ["Be", 0.8305, 0.0117, 0.6798], ["O", 0.2857, 0.6207, 0.7611], ["O", 0.7083, 0.3276, 0.7621], ["Be", 0.4311, 0.6444, 0.7441], ["Be", 0.837, 0.9943, 0.7477], ["O", 0.3551, 0.5713, 0.8737], ["O", 0.4813, 0.5203, 0.9622], ["O", 0.4889, 0.0709, 0.8656], ["O", 0.9633, 0.3355, 0.8172], ["O", 0.039, 0.8194, 0.7181], ["O", 0.8373, 0.6434, 0.6667], ["O", 0.5827, 0.5222, 0.9087], ["Be", 0.7104, 0.1153, 0.9404], ["Be", 0.1427, 0.5437, 0.7424], ["O", 0.4891, 0.2336, 0.9098], ["Be", 0.8518, 0.0371, 0.8982], ["Be", 0.7184, 0.949, 0.8464], ["O", 0.8022, 0.1435, 0.6657], ["Be", 0.1242, 0.2155, 0.8889], ["Be", 0.1847, 0.1231, 0.8368], ["O", 0.7722, 0.9755, 0.714], ["Be", 0.8441, 0.8522, 0.9493], ["O", 0.6161, 0.2351, 0.819], ["O", 0.3203, 0.0126, 0.7125], ["O", 0.7504, 0.2717, 0.9247], ["O", 0.1128, 0.1597, 0.8094], ["O", 0.0558, 0.8468, 0.913], ["O", 0.6654, 0.9671, 0.7632], ["O", 0.5286, 0.3281, 0.718], ["O", 0.8875, 0.8875, 0.7555], ["O", 0.9959, 0.1561, 0.9121], ["O", 0.5078, 0.758, 0.9174], ["Be", 0.0404, 0.9092, 0.7494], ["O", 0.6459, 0.1398, 0.7153], ["Be", 0.5918, 0.2226, 0.7372], ["Be", 0.7946, 0.2219, 0.8297], ["Be", 0.8229, 0.428, 0.9431], ["O", 0.5253, 0.4968, 0.6661], ["Be", 0.0841, 0.4308, 0.9467], ["Be", 0.995, 0.4983, 0.802], ["Be", 0.2708, 0.4679, 0.8481], ["O", 0.3647, 0.6979, 0.9627], ["Be", 0.015, 0.2214, 0.8023], ["O", 0.9797, 0.0052, 0.9634], ["O", 0.8538, 0.9699, 0.8635], ["Be", 0.1505, 0.7092, 0.8439], ["Be", 0.2009, 0.8772, 0.9291], ["O", 0.5376, 0.9987, 0.9594], ["Ta", 0.6533, 0.4941, 0.6959], ["O", 0.5046, 0.0489, 0.6653], ["O", 0.671, 0.8206, 0.9624], ["O", 0.1418, 0.637, 0.8113], ["Be", 0.4033, 0.0929, 0.6841], ["O", 0.021, 0.5532, 0.865], ["Be", 0.6717, 0.1706, 0.6806], ["Be", 0.551, 0.8292, 0.7818], ["Be", 0.455, 0.1309, 0.834], ["O", 0.143, 0.8101, 0.9611], ["Be", 0.6723, 0.8718, 0.9217], ["O", 0.1279, 0.3225, 0.9628], ["O", 0.4298, 0.8173, 0.8023], ["O", 0.415, 0.489, 0.7399], ["Be", 0.3697, 0.9215, 0.8807], ["O", 0.2776, 0.3361, 0.9077], ["Be", 0.3529, 0.3212, 0.7349], ["Be", 0.1754, 0.9134, 0.6991], ["Be", 0.4968, 0.6749, 0.9492], ["O", 0.9181, 0.1728, 0.769], ["Be", 0.3259, 0.0384, 0.7484], ["Be", 0.7834, 0.7246, 0.7474], ["Be", 0.7703, 0.5692, 0.7966], ["O", 0.1295, 0.0807, 0.8701], ["O", 0.0002, 0.0353, 0.6677], ["O", 0.3373, 0.8905, 0.9154], ["Be", 0.1829, 0.178, 0.6803], ["O", 0.6795, 0.3919, 0.963], ["O", 0.336, 0.6755, 0.666], ["Be", 0.4284, 0.847, 0.9376], ["Ta", 0.4396, 0.3578, 0.929], ["Be", 0.9944, 0.382, 0.8553], ["Be", 0.6499, 0.0072, 0.728], ["Be", 0.3427, 0.7141, 0.699], ["Be", 0.8353, 0.4796, 0.7537], ["Be", 0.4804, 0.7171, 0.8818], ["O", 0.3123, 0.1517, 0.6652], ["O", 0.6744, 0.3313, 0.6666], ["O", 0.5648, 0.8311, 0.8557], ["O", 0.1691, 0.3207, 0.6675], ["Be", 0.6798, 0.4015, 0.8297], ["O", 0.4754, 0.1147, 0.7623], ["Ta", 0.9667, 0.8766, 0.8771], ["O", 0.3066, 0.8058, 0.8561], ["O", 0.3194, 0.1266, 0.8224], ["O", 0.1281, 0.4963, 0.9153], ["O", 0.1779, 0.6615, 0.713], ["Be", 0.4354, 0.8211, 0.8372], ["O", 0.9747, 0.4614, 0.965], ["O", 0.3508, 0.2858, 0.7714], ["Be", 0.1573, 0.3345, 0.7048], ["O", 0.6081, 0.4855, 0.8082], ["O", 0.1261, 0.3527, 0.8652], ["Be", 0.2273, 0.4589, 0.895], ["O", 0.1847, 0.0058, 0.7649], ["O", 0.3443, 0.2094, 0.9622], ["O", 0.4892, 0.7649, 0.7166], ["O", 0.005, 0.5153, 0.6642], ["Ta", 0.6486, 0.2323, 0.8875], ["O", 0.8133, 0.6155, 0.7644], ["O", 0.818, 0.8658, 0.9143], ["O", 0.8504, 0.5217, 0.8193], ["O", 0.6629, 0.3974, 0.8665], ["Be", 0.92, 0.6239, 0.8506], ["O", 0.2157, 0.2324, 0.7139], ["Be", 0.9932, 0.1565, 0.9477], ["Be", 0.237, 0.1368, 0.7897], ["O", 0.6909, 0.6727, 0.7157], ["O", 0.8189, 0.2635, 0.8643], ["Be", 0.9678, 0.7104, 0.938], ["O", 0.8137, 0.6704, 0.8686], ["O", 0.8429, 0.1531, 0.9633], ["O", 0.1501, 0.8273, 0.6672], ["O", 0.8539, 0.7126, 0.962], ["O", 0.746, 0.0629, 0.8198], ["Ta", 0.0088, 0.6444, 0.6947], ["Be", 0.2787, 0.6902, 0.7916], ["Be", 0.9715, 0.3256, 0.752], ["O", 0.9846, 0.4762, 0.764], ["O", 0.3242, 0.4743, 0.8152], ["O", 0.5566, 0.6901, 0.7738], ["Be", 0.6879, 0.5412, 0.8841], ["O", 0.705, 0.0262, 0.9108], ["O", 0.0816, 0.386, 0.726], ["Be", 0.0264, 0.5467, 0.901], ["Be", 0.5897, 0.2247, 0.7838], ["Be", 0.6442, 0.7954, 0.7025], ["O", 0.0501, 0.7985, 0.8484], ["O", 0.6938, 0.8492, 0.6667], ["O", 0.8376, 0.5078, 0.7153]]}, "structure_after_r2scan": {"lattice_angstrom": [[9.228, 5.328, 0.0], [-9.228, 5.328, 0.0], [0.0, 0.0, 43.565]], "sites_fractional": [["Si", 0.0001, 0.4981, 0.6266], ["Si", 0.1634, 0.8296, 0.6288], ["Si", 0.9982, 0.0022, 0.6294], ["Si", 0.1659, 0.3318, 0.6301], ["Si", 0.3327, 0.6678, 0.6293], ["Si", 0.3289, 0.163, 0.6276], ["Si", 0.5011, 0.4971, 0.6289], ["Si", 0.6675, 0.8319, 0.6305], ["Si", 0.4994, 0.0057, 0.6288], ["Si", 0.6693, 0.3325, 0.6278], ["Si", 0.8337, 0.6618, 0.6291], ["Si", 0.8283, 0.1618, 0.628], ["C", 0.1664, 0.6664, 0.6137], ["C", 0.3296, 0.9964, 0.6145], ["C", 0.1652, 0.1664, 0.6142], ["C", 0.3337, 0.4991, 0.6159], ["C", 0.5019, 0.8363, 0.6162], ["C", 0.499, 0.3299, 0.6147], ["C", 0.667, 0.6653, 0.6155], ["C", 0.8315, 0.9971, 0.6144], ["C", 0.6665, 0.1668, 0.6133], ["C", 0.8333, 0.4986, 0.6132], ["C", 0.998, 0.8332, 0.6158], ["C", 0.9988, 0.3297, 0.6151], ["Si", 0.1668, 0.6671, 0.5709], ["Si", 0.3324, 0.9987, 0.5711], ["Si", 0.1661, 0.1666, 0.5711], ["Si", 0.3333, 0.4995, 0.5718], ["Si", 0.5008, 0.8343, 0.572], ["Si", 0.4997, 0.3326, 0.5712], ["Si", 0.6669, 0.6667, 0.5717], ["Si", 0.8328, 0.9991, 0.5713], ["Si", 0.6667, 0.1667, 0.5707], ["Si", 0.8331, 0.4997, 0.5706], ["Si", 0.9993, 0.8333, 0.5717], ["Si", 0.9999, 0.3323, 0.5714], ["C", 0.1667, 0.5, 0.5569], ["C", 0.3333, 0.8333, 0.5569], ["C", 0.1667, 1.0, 0.5569], ["C", 0.3333, 0.3333, 0.5569], ["C", 0.5, 0.6667, 0.5569], ["C", 0.5, 0.1667, 0.5569], ["C", 0.6667, 0.5, 0.5569], ["C", 0.8333, 0.8333, 0.5569], ["C", 0.6667, 1.0, 0.5569], ["C", 0.8333, 0.3333, 0.5569], ["C", 0.0, 0.6667, 0.5569], ["C", 0.0, 0.1667, 0.5569], ["Si", 0.1667, 0.5, 0.5135], ["Si", 0.3333, 0.8333, 0.5135], ["Si", 0.1667, 1.0, 0.5135], ["Si", 0.3333, 0.3333, 0.5135], ["Si", 0.5, 0.6667, 0.5135], ["Si", 0.5, 0.1667, 0.5135], ["Si", 0.6667, 0.5, 0.5135], ["Si", 0.8333, 0.8333, 0.5135], ["Si", 0.6667, 1.0, 0.5135], ["Si", 0.8333, 0.3333, 0.5135], ["Si", 0.0, 0.6667, 0.5135], ["Si", 0.0, 0.1667, 0.5135], ["C", 0.1667, 0.6667, 0.499], ["C", 0.3333, 0.0, 0.499], ["C", 0.1667, 0.1667, 0.499], ["C", 0.3333, 0.5, 0.499], ["C", 0.5, 0.8333, 0.499], ["C", 0.5, 0.3333, 0.499], ["C", 0.6667, 0.6667, 0.499], ["C", 0.8333, 0.0, 0.499], ["C", 0.6667, 0.1667, 0.499], ["C", 0.8333, 0.5, 0.499], ["C", 0.0, 0.8333, 0.499], ["C", 0.0, 0.3333, 0.499], ["Si", 0.1667, 0.6667, 0.4556], ["Si", 0.3333, 0.0, 0.4556], ["Si", 0.1667, 0.1667, 0.4556], ["Si", 0.3333, 0.5, 0.4556], ["Si", 0.5, 0.8333, 0.4556], ["Si", 0.5, 0.3333, 0.4556], ["Si", 0.6667, 0.6667, 0.4556], ["Si", 0.8333, 0.0, 0.4556], ["Si", 0.6667, 0.1667, 0.4556], ["Si", 0.8333, 0.5, 0.4556], ["Si", 0.0, 0.8333, 0.4556], ["Si", 0.0, 0.3333, 0.4556], ["C", 1.0, 0.5, 0.4413], ["C", 0.1667, 0.8333, 0.4413], ["C", 0.0, 0.0, 0.4413], ["C", 0.1667, 0.3333, 0.4413], ["C", 0.3333, 0.6667, 0.4413], ["C", 0.3333, 0.1667, 0.4413], ["C", 0.5, 0.5, 0.4413], ["C", 0.6667, 0.8333, 0.4413], ["C", 0.5, 1.0, 0.4413], ["C", 0.6667, 0.3333, 0.4413], ["C", 0.8333, 0.6667, 0.4413], ["C", 0.8333, 0.1667, 0.4413], ["Si", 1.0, 0.5, 0.3979], ["Si", 0.1667, 0.8333, 0.3979], ["Si", 0.0, 0.0, 0.3979], ["Si", 0.1667, 0.3333, 0.3979], ["Si", 0.3333, 0.6667, 0.3979], ["Si", 0.3333, 0.1667, 0.3979], ["Si", 0.5, 0.5, 0.3979], ["Si", 0.6667, 0.8333, 0.3979], ["Si", 0.5, 1.0, 0.3979], ["Si", 0.6667, 0.3333, 0.3979], ["Si", 0.8333, 0.6667, 0.3979], ["Si", 0.8333, 0.1667, 0.3979], ["C", 0.1667, 0.6667, 0.3834], ["C", 0.3333, 0.0, 0.3834], ["C", 0.1667, 0.1667, 0.3834], ["C", 0.3333, 0.5, 0.3834], ["C", 0.5, 0.8333, 0.3834], ["C", 0.5, 0.3333, 0.3834], ["C", 0.6667, 0.6667, 0.3834], ["C", 0.8333, 0.0, 0.3834], ["C", 0.6667, 0.1667, 0.3834], ["C", 0.8333, 0.5, 0.3834], ["C", 0.0, 0.8333, 0.3834], ["C", 0.0, 0.3333, 0.3834], ["H", 0.1667, 0.6667, 0.3588], ["H", 0.3333, 0.0, 0.3588], ["H", 0.1667, 0.1667, 0.3588], ["H", 0.3333, 0.5, 0.3588], ["H", 0.5, 0.8333, 0.3588], ["H", 0.5, 0.3333, 0.3588], ["H", 0.6667, 0.6667, 0.3588], ["H", 0.8333, 0.0, 0.3588], ["H", 0.6667, 0.1667, 0.3588], ["H", 0.8333, 0.5, 0.3588], ["H", 0.0, 0.8333, 0.3588], ["H", 0.0, 0.3333, 0.3588], ["Si", 0.9937, 0.4926, 0.0014], ["Si", 0.1724, 0.8352, 0.9995], ["Si", 0.9998, 0.0009, 0.0012], ["Si", 0.159, 0.3299, 0.0004], ["Si", 0.3355, 0.6703, 0.0004], ["Si", 0.335, 0.1711, 0.9998], ["Si", 0.4947, 0.5, 0.9996], ["Si", 0.6696, 0.8336, 0.0001], ["Si", 0.5064, 0.0031, 0.9991], ["Si", 0.666, 0.3418, 0.9997], ["Si", 0.837, 0.67, 0.9996], ["Si", 0.8332, 0.1633, 0.0012], ["C", 0.1651, 0.6645, 0.0136], ["C", 0.3377, 0.0034, 0.0134], ["C", 0.1666, 0.1674, 0.0143], ["C", 0.3288, 0.4996, 0.0138], ["C", 0.5029, 0.8352, 0.0146], ["C", 0.4989, 0.3367, 0.0146], ["C", 0.6663, 0.6649, 0.0136], ["C", 0.8326, 0.998, 0.016], ["C", 0.6685, 0.1716, 0.0133], ["C", 0.8344, 0.504, 0.0148], ["C", 0.0043, 0.8354, 0.014], ["C", 0.997, 0.3302, 0.0162], ["Si", 0.1663, 0.666, 0.0575], ["Si", 0.3344, 0.0009, 0.0572], ["Si", 0.1665, 0.1668, 0.0577], ["Si", 0.3321, 0.4997, 0.0576], ["Si", 0.5009, 0.8338, 0.0577], ["Si", 0.4999, 0.3342, 0.0577], ["Si", 0.6665, 0.6659, 0.0574], ["Si", 0.8328, 0.9994, 0.0584], ["Si", 0.6668, 0.1675, 0.0572], ["Si", 0.8334, 0.501, 0.0579], ["Si", 0.001, 0.8336, 0.0576], ["Si", 0.9994, 0.3324, 0.0585], ["C", 0.1667, 0.5, 0.0721], ["C", 0.3333, 0.8333, 0.0721], ["C", 0.1667, 1.0, 0.0721], ["C", 0.3333, 0.3333, 0.0721], ["C", 0.5, 0.6667, 0.0721], ["C", 0.5, 0.1667, 0.0721], ["C", 0.6667, 0.5, 0.0721], ["C", 0.8333, 0.8333, 0.0721], ["C", 0.6667, 1.0, 0.0721], ["C", 0.8333, 0.3333, 0.0721], ["C", 0.0, 0.6667, 0.0721], ["C", 0.0, 0.1667, 0.0721], ["Si", 0.1667, 0.5, 0.1156], ["Si", 0.3333, 0.8333, 0.1156], ["Si", 0.1667, 1.0, 0.1156], ["Si", 0.3333, 0.3333, 0.1156], ["Si", 0.5, 0.6667, 0.1156], ["Si", 0.5, 0.1667, 0.1156], ["Si", 0.6667, 0.5, 0.1156], ["Si", 0.8333, 0.8333, 0.1156], ["Si", 0.6667, 1.0, 0.1156], ["Si", 0.8333, 0.3333, 0.1156], ["Si", 0.0, 0.6667, 0.1156], ["Si", 0.0, 0.1667, 0.1156], ["C", 0.1667, 0.6667, 0.1301], ["C", 0.3333, 0.0, 0.1301], ["C", 0.1667, 0.1667, 0.1301], ["C", 0.3333, 0.5, 0.1301], ["C", 0.5, 0.8333, 0.1301], ["C", 0.5, 0.3333, 0.1301], ["C", 0.6667, 0.6667, 0.1301], ["C", 0.8333, 0.0, 0.1301], ["C", 0.6667, 0.1667, 0.1301], ["C", 0.8333, 0.5, 0.1301], ["C", 0.0, 0.8333, 0.1301], ["C", 0.0, 0.3333, 0.1301], ["Si", 0.1667, 0.6667, 0.1734], ["Si", 0.3333, 0.0, 0.1734], ["Si", 0.1667, 0.1667, 0.1734], ["Si", 0.3333, 0.5, 0.1734], ["Si", 0.5, 0.8333, 0.1734], ["Si", 0.5, 0.3333, 0.1734], ["Si", 0.6667, 0.6667, 0.1734], ["Si", 0.8333, 0.0, 0.1734], ["Si", 0.6667, 0.1667, 0.1734], ["Si", 0.8333, 0.5, 0.1734], ["Si", 0.0, 0.8333, 0.1734], ["Si", 0.0, 0.3333, 0.1734], ["C", 1.0, 0.5, 0.1877], ["C", 0.1667, 0.8333, 0.1877], ["C", 0.0, 0.0, 0.1877], ["C", 0.1667, 0.3333, 0.1877], ["C", 0.3333, 0.6667, 0.1877], ["C", 0.3333, 0.1667, 0.1877], ["C", 0.5, 0.5, 0.1877], ["C", 0.6667, 0.8333, 0.1877], ["C", 0.5, 1.0, 0.1877], ["C", 0.6667, 0.3333, 0.1877], ["C", 0.8333, 0.6667, 0.1877], ["C", 0.8333, 0.1667, 0.1877], ["Si", 1.0, 0.5, 0.2312], ["Si", 0.1667, 0.8333, 0.2312], ["Si", 0.0, 0.0, 0.2312], ["Si", 0.1667, 0.3333, 0.2312], ["Si", 0.3333, 0.6667, 0.2312], ["Si", 0.3333, 0.1667, 0.2312], ["Si", 0.5, 0.5, 0.2312], ["Si", 0.6667, 0.8333, 0.2312], ["Si", 0.5, 1.0, 0.2312], ["Si", 0.6667, 0.3333, 0.2312], ["Si", 0.8333, 0.6667, 0.2312], ["Si", 0.8333, 0.1667, 0.2312], ["C", 0.1667, 0.6667, 0.2457], ["C", 0.3333, 0.0, 0.2457], ["C", 0.1667, 0.1667, 0.2457], ["C", 0.3333, 0.5, 0.2457], ["C", 0.5, 0.8333, 0.2457], ["C", 0.5, 0.3333, 0.2457], ["C", 0.6667, 0.6667, 0.2457], ["C", 0.8333, 0.0, 0.2457], ["C", 0.6667, 0.1667, 0.2457], ["C", 0.8333, 0.5, 0.2457], ["C", 0.0, 0.8333, 0.2457], ["C", 0.0, 0.3333, 0.2457], ["H", 0.1667, 0.6667, 0.2702], ["H", 0.3333, 0.0, 0.2702], ["H", 0.1667, 0.1667, 0.2702], ["H", 0.3333, 0.5, 0.2702], ["H", 0.5, 0.8333, 0.2702], ["H", 0.5, 0.3333, 0.2702], ["H", 0.6667, 0.6667, 0.2702], ["H", 0.8333, 0.0, 0.2702], ["H", 0.6667, 0.1667, 0.2702], ["H", 0.8333, 0.5, 0.2702], ["H", 0.0, 0.8333, 0.2702], ["H", 0.0, 0.3333, 0.2702], ["O", 0.8792, 0.5223, 0.9177], ["Be", 0.7598, 0.0431, 0.785], ["Ta", 0.4408, 0.4576, 0.7862], ["Be", 0.833, 0.0073, 0.6808], ["O", 0.2749, 0.5972, 0.761], ["O", 0.705, 0.3168, 0.7625], ["Be", 0.4176, 0.6143, 0.7439], ["Be", 0.8863, 0.0088, 0.7453], ["O", 0.3407, 0.543, 0.8729], ["O", 0.469, 0.5033, 0.9616], ["O", 0.4831, 0.0407, 0.865], ["O", 0.9509, 0.3085, 0.8173], ["O", 0.0399, 0.8062, 0.7185], ["O", 0.8382, 0.6377, 0.6668], ["O", 0.5817, 0.4902, 0.9092], ["Be", 0.6976, 0.0877, 0.9413], ["Be", 0.1321, 0.5233, 0.7426], ["O", 0.4733, 0.2043, 0.9089], ["Be", 0.8388, 0.0098, 0.8995], ["Be", 0.7083, 0.9177, 0.8459], ["O", 0.8001, 0.1361, 0.6653], ["Be", 0.1117, 0.1915, 0.8897], ["Be", 0.1775, 0.0956, 0.8386], ["O", 0.8086, 0.0059, 0.7157], ["Be", 0.8485, 0.8473, 0.9504], ["O", 0.6141, 0.2072, 0.8188], ["O", 0.3175, 0.0043, 0.7126], ["O", 0.7326, 0.2406, 0.9253], ["O", 0.1008, 0.1283, 0.8115], ["O", 0.0376, 0.8041, 0.9135], ["O", 0.6443, 0.9496, 0.7626], ["O", 0.5366, 0.3107, 0.7163], ["O", 0.8928, 0.8756, 0.7552], ["O", 0.9823, 0.1372, 0.9123], ["O", 0.5136, 0.7077, 0.9153], ["Be", 0.0412, 0.8846, 0.7505], ["O", 0.6539, 0.1363, 0.7154], ["Be", 0.5911, 0.2117, 0.7369], ["Be", 0.7792, 0.1901, 0.8294], ["Be", 0.8039, 0.3972, 0.943], ["O", 0.5237, 0.4916, 0.6665], ["Be", 0.0734, 0.4166, 0.9468], ["Be", 0.985, 0.4738, 0.8023], ["Be", 0.2573, 0.4386, 0.8477], ["O", 0.357, 0.6895, 0.9623], ["Be", 0.0037, 0.1924, 0.8044], ["O", 0.983, 0.9999, 0.9636], ["O", 0.8425, 0.9415, 0.864], ["Be", 0.1426, 0.6844, 0.8437], ["Be", 0.1868, 0.8536, 0.9282], ["O", 0.5211, 0.9916, 0.9614], ["Ta", 0.6524, 0.4762, 0.6949], ["O", 0.5053, 0.0495, 0.6656], ["O", 0.6866, 0.8272, 0.9625], ["O", 0.1322, 0.6112, 0.8114], ["Be", 0.4023, 0.0912, 0.6848], ["O", 0.006, 0.5246, 0.8642], ["Be", 0.6724, 0.1607, 0.6807], ["Be", 0.5354, 0.8077, 0.7799], ["Be", 0.45, 0.1019, 0.8337], ["O", 0.2026, 0.836, 0.9626], ["Be", 0.66, 0.8383, 0.9243], ["O", 0.1222, 0.3139, 0.9629], ["O", 0.4182, 0.7923, 0.8022], ["O", 0.3973, 0.4576, 0.7403], ["Be", 0.3626, 0.892, 0.8804], ["O", 0.2662, 0.3143, 0.9081], ["Be", 0.3062, 0.2908, 0.7383], ["Be", 0.1741, 0.9025, 0.699], ["Be", 0.4563, 0.6355, 0.9459], ["O", 0.9163, 0.1489, 0.7693], ["Be", 0.3244, 0.0218, 0.7487], ["Be", 0.7829, 0.7129, 0.7469], ["Be", 0.7591, 0.5421, 0.7958], ["O", 0.1206, 0.054, 0.8722], ["O", 0.9989, 0.0273, 0.6673], ["O", 0.3258, 0.8705, 0.9143], ["Be", 0.1702, 0.1608, 0.6797], ["O", 0.6707, 0.3736, 0.9632], ["O", 0.3287, 0.6715, 0.6654], ["Be", 0.3777, 0.851, 0.9469], ["Ta", 0.4299, 0.3329, 0.9287], ["Be", 0.9793, 0.3513, 0.855], ["Be", 0.6803, 0.0205, 0.7296], ["Be", 0.332, 0.6902, 0.6989], ["Be", 0.833, 0.4662, 0.7533], ["Be", 0.4778, 0.682, 0.8811], ["O", 0.3085, 0.1466, 0.6656], ["O", 0.6785, 0.3306, 0.6658], ["O", 0.556, 0.7973, 0.8545], ["O", 0.1654, 0.312, 0.6676], ["Be", 0.6742, 0.3745, 0.8296], ["O", 0.4737, 0.1032, 0.7619], ["Ta", 0.9549, 0.8506, 0.8772], ["O", 0.2977, 0.7768, 0.8561], ["O", 0.3137, 0.1022, 0.8239], ["O", 0.1124, 0.4734, 0.9146], ["O", 0.1715, 0.6424, 0.7133], ["Be", 0.4253, 0.7894, 0.837], ["O", 0.969, 0.4563, 0.9644], ["O", 0.3272, 0.257, 0.7725], ["Be", 0.1371, 0.3119, 0.7037], ["O", 0.5971, 0.454, 0.8075], ["O", 0.1123, 0.324, 0.8651], ["Be", 0.2129, 0.435, 0.8944], ["O", 0.183, 0.9796, 0.7666], ["O", 0.3416, 0.1951, 0.963], ["O", 0.4735, 0.721, 0.7151], ["O", 0.0036, 0.5057, 0.6638], ["Ta", 0.6358, 0.2024, 0.8877], ["O", 0.8108, 0.603, 0.7647], ["O", 0.8224, 0.8479, 0.9148], ["O", 0.841, 0.4976, 0.8187], ["O", 0.6559, 0.369, 0.8661], ["Be", 0.9109, 0.6005, 0.8498], ["O", 0.186, 0.2028, 0.7145], ["Be", 0.9858, 0.1446, 0.9479], ["Be", 0.2278, 0.1081, 0.7915], ["O", 0.687, 0.6561, 0.7158], ["O", 0.8061, 0.2308, 0.8645], ["Be", 0.9156, 0.6674, 0.9318], ["O", 0.8033, 0.6448, 0.8682], ["O", 0.8368, 0.1431, 0.9637], ["O", 0.1482, 0.8184, 0.6672], ["O", 0.8555, 0.7003, 0.9616], ["O", 0.7444, 0.0334, 0.8194], ["Ta", 0.0072, 0.6329, 0.6943], ["Be", 0.2682, 0.6663, 0.7915], ["Be", 0.963, 0.3048, 0.7528], ["O", 0.9773, 0.4562, 0.7644], ["O", 0.3147, 0.4475, 0.8153], ["O", 0.5419, 0.6645, 0.7736], ["Be", 0.6873, 0.5108, 0.8847], ["O", 0.6909, 0.993, 0.9127], ["O", 0.0695, 0.3656, 0.7262], ["Be", 0.0062, 0.5163, 0.8997], ["Be", 0.5897, 0.206, 0.7835], ["Be", 0.6152, 0.7438, 0.6995], ["O", 0.042, 0.7738, 0.8485], ["O", 0.6897, 0.8411, 0.6685], ["O", 0.8379, 0.4964, 0.7153]]}, "definitions": "The barrier for holes is the channel's valence edge less the insulator's, and that for electrons is the insulator's conduction edge less the channel's. By our own rule, the glass's valence edge passes over one filled level for every 20 anions, which in oxides usually puts it 0.2 to 0.7 eV under the highest, and with nitrogen can put it further. Its conduction edge passes over up to as many empty levels that are spread over fewer than ten atoms.", "run_times": ["r²SCAN and HSE06 on the channel's crystal (8 atoms): 8 s on 16 vCPUs (Intel Xeon).", "melt, quench and vibrations of the glass with PET-MAD, 6 runs (139 atoms): 3,179 to 5,063 s each on 4 vCPUs (AMD EPYC).", "r²SCAN relaxation of the glass in the DFT code, 6 runs (139 atoms): 66 to 471 s each on 16 vCPUs (AMD EPYC, Intel Xeon).", "levels of the glass in the DFT code, once with HSE06 and twice with dielectric-dependent PBE0, 6 runs (139 atoms): 142 to 279 s each on 16 vCPUs (AMD EPYC, Intel Xeon).", "melt and quench of the insulator on the channel with PET-MAD, 10 runs (309 atoms): 1,184 to 1,861 s each on 16 vCPUs (AMD EPYC, Intel Xeon).", "r²SCAN relaxation of the stack in the DFT code, 10 runs (405 atoms): 203 to 634 s each on 16 vCPUs (Intel Xeon)."]}